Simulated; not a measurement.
{"material": "amorphous SiO₂/largely crystalline HfO₂ with an oxide layer of 75% Po and 25% Ra", "family": "dipole layers between amorphous silica and largely crystalline hafnia", "design": {"dopant": "Ra", "codopant": "Po", "share": 75}, "added_cations_1e14_per_cm2": {"Po": 5.44, "Ra": 1.81}, "method": "Learned potentials made this structure. NEP89 quenched the two films, and PET-MAD relaxed them, and then, with every mass set to 25 u, melted the middle of the stack at 5000 K, held it at 3200 K for 4.5 ps, cooled it to 1400 K in 9 ps and then to 100 K, and relaxed it. r²SCAN at 500 eV (PAW, Γ point, dipole correction) then relaxed it for up to 12 steps, towards 0.12 eV/Å. Atoms tagged 0 stayed where the potentials put them, and those tagged 2 moved as one body. The undoped stacks' and crystalline oxides' values were calculated beforehand in the DFT code, with the same PAW files. A threshold shift is the vacuum step of a blank, which is the same stack with a layer of HfO₂, less this stack's.", "check_against_measurements": "This method missed its check: for six elements, differences between mean shifts were 0.32 V off, where 0.25 was allowed and predicting no change gives 0.44. That supports a large change's direction, and not its size. The other quantities are unchecked. No measured shift was compared for Po. No measured shift was compared for Ra.", "limits": "There is no silicon channel, gate metal or fixed charge, and the layer was put at the interface by hand. The potentials have no explicit long-range electrostatics. PET-MAD's energies favour large dipoles more than r²SCAN's do, so it probably exaggerates differences between layers. The slab's free faces can set its gap. The melt's height is fixed by an assumed volume for each oxide, which the added thickness mostly repeats.", "note": "This is one small glass. Its step scatters from glass to glass by 0.6 to 1.2 V, depending on the layer, so only the mean of many is a prediction. A state's shares are as the DFT code divides it among the atoms, and another division would give other shares.", "zero_of_the_shifts": "The blank only adds HfO₂ to HfO₂, which should shift nothing, yet its vacuum step lies 0.26 ± 0.05 V from that of the stack with no layer, for an unknown cause. So the zero of these shifts is unsure by about that much, and those from the blank were mostly more negative than the measured ones.", "threshold_shift_of_all_cells_V": {"mean": -1.266, "standard_error": 0.074, "cells": 126, "mean_from_the_stack_with_no_layer": -0.997}, "r2SCAN": {"vacuum_step_hafnia_less_silica_eV": -0.574, "slab_gap_eV": 3.202, "highest_filled_state_shares": {"O": 0.95, "Si": 0.0, "Hf": 0.04, "Po": 0.0, "Ra": 0.0}, "lowest_empty_state_shares": {"O": 0.48, "Si": 0.04, "Hf": 0.01, "Po": 0.46, "Ra": 0.0}, "threshold_shift_V": -0.997, "largest_force_left_eV_per_angstrom": 0.189, "dopants": {"Po": {"effective_coordination_number": 3.94, "oxygen_bond_angstrom": 2.094, "share_of_its_oxygens_on_Si": 0.4, "share_of_its_oxygens_on_Hf": 0.64}, "Ra": {"effective_coordination_number": 5.64, "oxygen_bond_angstrom": 2.701, "share_of_its_oxygens_on_Si": 0.0, "share_of_its_oxygens_on_Hf": 1.0}}, "Si_O_Si_bridges": 43, "oxygens_on_one_Si": 11, "O_O_bonds": 0}, "structure_from_the_learned_potentials": {"cell_angstrom": [10.5, 10.5, 30.0], "elements": "O Si Si O O Si Si O O Si O O O O O O Si Si O O O O O Si O O O O O Si O O Si Si Si O O O O O Si O Si O O Si O Si O O O O O O Si Si Si O Si O Si O O O O O Si Si Si O O O O O O O Hf O O Hf Hf O Hf O Hf O O Hf O O O Hf O O Hf O Hf O O Hf O O O O Hf O O O Hf Hf O O O Hf O Hf O Hf O O O Hf O Hf O Hf O O O Hf O O Hf O O Hf O Hf O O O Hf O O O Po Po O O O Ra O Po O O O O O Ra O Po Po O O O Po", "tags": "0111011010010010000011001111000001011000110100110100011000110100110110001221211212112121121222211112112222122112222121112112211212111221221121221111111111111111111111", "positions_angstrom": [[3.617, 1.126, 7.585], [0.089, 2.849, 11.211], [7.104, 3.364, 14.238], [9.713, 3.101, 12.55], [2.63, 7.328, 5.758], [7.039, 5.814, 11.982], [2.966, 1.695, 11.554], [6.095, 4.151, 5.995], [8.189, 5.356, 10.89], [1.507, 3.139, 6.381], [9.418, 0.23, 6.212], [3.989, 2.909, 11.886], [2.141, 4.634, 6.142], [0.182, 6.115, 6.204], [6.106, 2.746, 10.333], [10.441, 2.784, 6.048], [6.279, 2.517, 6.185], [1.749, 6.162, 6.534], [7.219, 9.412, 7.063], [8.988, 1.961, 8.135], [3.442, 0.377, 12.348], [9.221, 0.448, 19.986], [2.459, 2.173, 5.484], [8.832, 9.543, 7.164], [4.294, 5.779, 13.981], [4.298, 8.764, 11.053], [2.474, 6.579, 11.775], [6.036, 10.089, 12.567], [9.32, 8.074, 6.768], [2.61, 7.685, 8.854], [4.846, 8.746, 6.525], [6.202, 2.205, 7.784], [6.778, 5.261, 6.985], [1.257, 7.572, 11.438], [9.443, 6.507, 7.14], [10.242, 1.548, 10.308], [6.206, 2.58, 13.117], [1.699, 2.822, 7.976], [9.465, 6.393, 8.771], [7.808, 2.2, 5.733], [10.473, 9.317, 13.716], [6.179, 7.029, 11.141], [3.26, 8.761, 6.301], [10.498, 4.235, 10.322], [5.09, 1.649, 5.469], [9.194, 1.832, 6.51], [2.923, 1.437, 9.974], [4.434, 9.562, 12.476], [9.324, 9.931, 8.663], [5.732, 4.813, 11.818], [3.969, 6.852, 9.167], [2.619, 8.9, 7.779], [6.53, 4.688, 8.485], [9.873, 1.109, 16.647], [5.583, 3.229, 11.789], [3.077, 2.262, 8.612], [6.088, 8.315, 7.431], [6.265, 6.781, 6.941], [9.624, 5.646, 10.236], [1.538, 2.407, 11.885], [3.602, 1.123, 5.954], [6.409, 3.966, 15.568], [8.343, 5.433, 6.641], [1.749, 6.509, 8.142], [7.866, 0.57, 10.44], [1.73, 8.284, 10.069], [5.746, 3.326, 8.862], [9.089, 0.898, 9.378], [5.064, 7.626, 10.178], [5.972, 8.356, 9.064], [3.092, 10.142, 5.451], [4.138, 3.494, 8.712], [5.096, 6.997, 16.47], [0.294, 7.955, 22.525], [0.342, 9.706, 24.48], [0.006, 6.26, 16.468], [1.708, 9.705, 23.005], [5.338, 1.248, 19.361], [7.903, 4.259, 18.118], [6.957, 2.698, 23.024], [0.386, 7.887, 20.405], [5.546, 0.953, 22.535], [6.505, 5.509, 16.849], [7.194, 2.83, 20.785], [9.549, 4.449, 24.116], [1.598, 3.493, 14.625], [8.401, 9.702, 24.546], [0.965, 4.446, 19.939], [7.097, 9.685, 18.403], [8.068, 4.448, 22.737], [9.806, 3.762, 15.743], [6.957, 6.199, 23.023], [3.144, 9.703, 24.54], [8.403, 6.202, 24.545], [1.708, 2.704, 23.003], [5.075, 7.684, 19.545], [6.997, 7.904, 19.933], [1.675, 2.681, 20.818], [1.736, 6.239, 14.432], [6.96, 9.7, 23.019], [1.338, 9.677, 20.882], [7.428, 6.849, 18.229], [5.587, 2.698, 24.496], [5.542, 4.448, 22.537], [1.707, 6.205, 23.005], [2.823, 7.955, 22.721], [1.399, 0.425, 18.492], [8.072, 7.95, 22.732], [9.547, 7.951, 24.115], [8.201, 4.492, 20.087], [7.187, 6.065, 20.869], [5.543, 7.944, 22.537], [8.402, 2.698, 24.549], [9.549, 0.952, 24.114], [5.588, 6.197, 24.496], [0.494, 0.988, 20.254], [0.292, 4.454, 22.524], [7.207, 0.888, 19.87], [7.78, 1.628, 17.95], [2.597, 8.641, 16.448], [0.344, 2.704, 24.481], [3.532, 7.341, 15.16], [2.736, 4.842, 19.172], [4.29, 4.452, 24.118], [5.586, 9.701, 24.486], [0.974, 9.657, 16.991], [1.488, 6.268, 20.904], [2.826, 0.952, 22.719], [3.012, 5.599, 16.526], [4.29, 7.951, 24.118], [9.05, 8.105, 19.812], [7.74, 7.034, 12.936], [9.417, 2.922, 17.612], [2.821, 4.457, 22.721], [0.343, 6.202, 24.482], [1.258, 4.775, 16.165], [0.296, 0.958, 22.523], [4.292, 0.951, 24.116], [9.766, 3.073, 19.741], [6.783, 9.697, 20.919], [8.074, 0.951, 22.729], [9.369, 7.147, 17.824], [3.145, 2.704, 24.532], [3.145, 6.205, 24.537], [9.858, 5.717, 19.49], [2.706, 4.988, 13.104], [3.719, 6.478, 18.302], [8.14, 2.172, 14.667], [9.457, 9.053, 17.067], [7.655, 4.701, 13.419], [3.879, 9.872, 19.81], [10.367, 6.737, 11.215], [7.785, 9.45, 11.74], [0.801, 3.767, 17.89], [9.551, 8.216, 14.426], [0.838, 8.078, 18.452], [4.066, 8.705, 13.771], [8.03, 6.513, 15.888], [4.479, 3.389, 20.295], [0.746, 10.107, 14.876], [9.176, 6.213, 14.264], [7.965, 10.477, 16.725], [5.205, 5.086, 18.371], [9.326, 10.297, 12.94], [0.934, 8.696, 12.556], [10.249, 2.193, 14.39]]}, "structure_after_r2SCAN": {"cell_angstrom": [10.5, 10.5, 30.0], "elements": "O Si Si O O Si Si O O Si O O O O O O Si Si O O O O O Si O O O O O Si O O Si Si Si O O O O O Si O Si O O Si O Si O O O O O O Si Si Si O Si O Si O O O O O Si Si Si O O O O O O O Hf O O Hf Hf O Hf O Hf O O Hf O O O Hf O O Hf O Hf O O Hf O O O O Hf O O O Hf Hf O O O Hf O Hf O Hf O O O Hf O Hf O Hf O O O Hf O O Hf O O Hf O Hf O O O Hf O O O Po Po O O O Ra O Po O O O O O Ra O Po Po O O O Po", "tags": "0111011010010010000011001111000001011000110100110100011000110100110110001221211212112121121222211112112222122112222121112112211212111221221121221111111111111111111111", "positions_angstrom": [[3.617, 1.126, 7.585], [-0.022, 2.878, 11.235], [6.902, 3.547, 14.223], [9.619, 3.201, 12.555], [2.63, 7.328, 5.758], [7.006, 5.904, 12.005], [2.889, 1.789, 11.532], [6.095, 4.151, 5.995], [8.127, 5.468, 10.867], [1.507, 3.139, 6.381], [9.418, 0.23, 6.212], [3.832, 3.092, 11.775], [2.141, 4.634, 6.142], [0.182, 6.115, 6.204], [6.047, 2.796, 10.366], [10.441, 2.784, 6.048], [6.279, 2.517, 6.185], [1.749, 6.162, 6.534], [7.219, 9.412, 7.063], [8.988, 1.961, 8.135], [3.467, 0.516, 12.325], [8.984, 0.851, 19.673], [2.459, 2.173, 5.484], [8.832, 9.543, 7.164], [3.972, 5.757, 13.96], [4.232, 8.88, 10.952], [2.4, 6.714, 11.841], [6.002, 10.089, 12.5], [9.32, 8.074, 6.768], [2.61, 7.685, 8.854], [4.846, 8.746, 6.525], [6.202, 2.205, 7.784], [6.778, 5.261, 6.985], [1.191, 7.679, 11.419], [9.443, 6.507, 7.14], [10.11, 1.569, 10.36], [5.948, 2.767, 13.146], [1.699, 2.822, 7.976], [9.465, 6.393, 8.771], [7.808, 2.2, 5.733], [10.328, 9.45, 13.613], [6.112, 7.168, 11.218], [3.26, 8.761, 6.301], [10.443, 4.268, 10.335], [5.09, 1.649, 5.469], [9.194, 1.832, 6.51], [2.86, 1.458, 9.968], [4.386, 9.654, 12.391], [9.324, 9.931, 8.663], [5.664, 4.953, 11.724], [3.969, 6.852, 9.167], [2.619, 8.9, 7.779], [6.53, 4.688, 8.485], [9.639, 1.371, 16.602], [5.437, 3.378, 11.757], [3.077, 2.262, 8.612], [6.088, 8.315, 7.431], [6.265, 6.781, 6.941], [9.59, 5.69, 10.251], [1.429, 2.404, 11.895], [3.602, 1.123, 5.954], [6.227, 4.218, 15.52], [8.343, 5.433, 6.641], [1.749, 6.509, 8.142], [7.745, 0.539, 10.336], [1.686, 8.308, 10.021], [5.746, 3.326, 8.862], [9.016, 0.895, 9.376], [5.017, 7.684, 10.174], [5.972, 8.356, 9.064], [3.092, 10.142, 5.451], [4.138, 3.494, 8.712], [4.877, 7.272, 16.245], [-0.048, 8.287, 22.41], [0.001, 10.038, 24.365], [-0.218, 6.381, 16.469], [1.366, 10.036, 22.89], [5.068, 1.512, 19.239], [7.641, 4.6, 18.041], [6.615, 3.029, 22.908], [0.076, 8.2, 20.295], [5.204, 1.284, 22.42], [6.232, 5.812, 16.757], [6.869, 3.15, 20.663], [9.207, 4.78, 24.0], [1.431, 3.571, 14.708], [8.059, 10.034, 24.43], [0.655, 4.775, 19.887], [6.848, 9.986, 18.286], [7.727, 4.779, 22.622], [9.573, 3.987, 15.7], [6.615, 6.53, 22.908], [2.802, 10.034, 24.424], [8.061, 6.534, 24.43], [1.366, 3.035, 22.887], [4.763, 8.022, 19.429], [6.708, 8.248, 19.789], [1.36, 2.994, 20.704], [1.36, 6.27, 14.328], [6.618, 10.031, 22.904], [1.002, 9.983, 20.771], [7.125, 7.188, 18.088], [5.245, 3.03, 24.381], [5.2, 4.779, 22.422], [1.365, 6.536, 22.89], [2.481, 8.286, 22.606], [1.2, 0.662, 18.378], [7.73, 8.281, 22.617], [9.205, 8.282, 24.0], [7.876, 4.817, 20.035], [6.889, 6.427, 20.755], [5.201, 8.275, 22.421], [8.06, 3.029, 24.434], [9.207, 1.283, 23.999], [5.246, 6.528, 24.381], [0.252, 1.28, 20.099], [-0.05, 4.785, 22.409], [6.909, 1.22, 19.718], [7.44, 1.952, 17.757], [2.267, 8.798, 16.201], [0.002, 3.035, 24.366], [3.292, 7.483, 15.043], [2.391, 5.238, 19.063], [3.948, 4.783, 24.002], [5.245, 10.032, 24.371], [0.742, 9.881, 16.919], [1.176, 6.6, 20.811], [2.484, 1.284, 22.604], [2.763, 5.881, 16.449], [3.949, 8.282, 24.002], [8.757, 8.431, 19.661], [7.764, 7.174, 12.883], [9.096, 3.204, 17.592], [2.48, 4.788, 22.606], [0.001, 6.534, 24.367], [1.081, 4.909, 16.207], [-0.045, 1.289, 22.408], [3.95, 1.282, 24.001], [9.424, 3.454, 19.697], [6.505, 10.036, 20.796], [7.732, 1.282, 22.614], [9.088, 7.394, 17.719], [2.803, 3.035, 24.417], [2.803, 6.537, 24.422], [9.568, 6.049, 19.397], [2.388, 5.038, 13.086], [3.441, 6.821, 18.225], [7.92, 2.338, 14.638], [9.219, 9.297, 16.921], [7.512, 4.843, 13.375], [3.68, 10.208, 20.178], [10.327, 6.792, 11.218], [7.643, 9.381, 11.596], [0.543, 3.914, 17.88], [9.702, 8.253, 14.464], [0.587, 8.34, 18.344], [3.954, 8.776, 13.642], [7.854, 6.753, 15.819], [4.148, 3.666, 20.183], [0.474, 10.442, 14.705], [9.12, 6.345, 14.327], [7.723, 10.736, 16.646], [4.918, 5.432, 18.259], [9.043, 10.213, 12.851], [0.826, 8.89, 12.442], [10.047, 2.332, 14.467]]}, "run_times": ["melt and quench of 2 cells with the learned potential PET-MAD, 64 runs (166 atoms): 2,063 to 6,003 s each on 4 vCPUs (AMD EPYC, Intel Xeon).", "r²SCAN relaxation, 128 runs (166 atoms): 557 to 3,109 s each on 16 vCPUs (AMD EPYC, Intel Xeon).", "HSE06 single point, 4 runs (166 atoms): 847 to 1,569 s each on 16 vCPUs (AMD EPYC, Intel Xeon)."]}